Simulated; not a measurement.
{"formula": "NbAu", "space_group": "Cmme", "property": "surface energy and work function", "of": {"face": "(1 1 1)", "termination": "Au, with Nb at 0.69 Å beneath it as cut"}, "method": {"name": "r²SCAN on a slab", "program": "dft", "known_error": "In our r²SCAN tests, work functions were 0.2 eV too low on average and up to 0.7 (37 faces of 16 crystals), and five elements' mean surface energies within 21% of measurement; compounds' are untested."}, "notes": ["The surface stress is rough: in our test on one face of a metal, it went from 0.8 to 1.9 N/m with the mesh and the thickness.", "The slab is bare and stoichiometric. A learned potential (PET-OMat) chose its cut and starting positions, from which r²SCAN relaxed it. A reconstruction may have been missed, and no other thickness was tried.", "The values leave out spin–orbit coupling."], "values": {"surface_energy_J_per_m2": 1.78, "work_function_eV": 4.69, "tensile_surface_stress_averaged_over_directions_N_per_m": 1.7, "outer_atoms_move_out_from_slab_middle_A": {"Au": 0.02}}, "structure": {"cell": {"a": 3.684, "b": 4.31, "c": 8.896}, "sites": [["Nb", "4g", 0, 0.25, 0.1273], ["Au", "4g", 0, 0.25, 0.6296]], "relaxed_in": "r²SCAN", "starting_structure": "a calculated one from the Alexandria database", "slab": {"atoms": 24, "thickness_A": 16.0, "surface_cell": {"a": 2.83, "b": 9.34, "gamma": 87.3}}}, "ground_state": {"method": "r²SCAN", "program": "dft", "energy_above_hull_meV_per_atom": 41, "magnetic_order": "none"}, "notes_on_the_results": {"notes": ["The cut breaks 15.1 Au–Au (2.83 to 3.16 Å), 15.1 Nb–Au (2.84 to 3.05 Å) and 15.1 Nb–Nb (2.83 to 3.13 Å) bonds per nm², for the two new faces together.", "Another cut of this face gives 1.75 J/m²."]}, "run_times": {"this_property": ["The learned potential PET-OMat, first guess at the structure, which DFT may not use (4 atoms): 6 s on 4 vCPUs (AMD EPYC).", "The learned potential PET-OMat, screening and relaxations of candidate slabs, 3 runs (at most 112 atoms): from 33 s (1 face) to 76 s (13 faces) on 16 vCPUs, summing to 2.4 min.", "r²SCAN relaxation in a fixed cell (8 atoms, 169 k-points, cell with vacuum, 4 steps): 17 s on 4 vCPUs (Intel Xeon 6975P-C).", "r²SCAN single point, 2 runs: 15 s (4 atoms, 3,200 k-points) and 21 s (8 atoms, 400 k-points, cell with vacuum) on 4 vCPUs (AMD EPYC 9R45).", "r²SCAN relaxation in a fixed cell, 4 runs (cell with vacuum): from 39 s (24 atoms, 52 k-points, 6 steps) to 1.9 min (48 atoms, 39 k-points, 5 steps) on 16 vCPUs, summing to 4.8 min.", "r²SCAN single point, 5 runs: from 16 s (8 atoms, 1,920 k-points) to 1.8 min (24 atoms, 140 k-points, cell with vacuum) on 16 vCPUs, summing to 6.0 min.", "r²SCAN single point, 2 runs (4 atoms): 55 s (3,360 k-points) and 82 s (3,000 k-points) on 4 vCPUs (Intel Xeon).", "Together these used 3.7 vCPU-hours.", "These runs were for 5 cuts of its faces together."]}}